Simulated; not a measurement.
{"formula": "NiFe2Se4", "space_group": "C2/m", "property": "magnetic ground state among collinear orders", "method": {"name": "r²SCAN", "program": "dft", "known_error": "On metals of V to Ni other than oxides and halides in our tests, it told rightly whether a magnet has a net moment or is an antiferromagnet in 82 of 96, made strong magnets' net moments 14% too large on average, and gave moments to 13 of 22 that have no magnetic order."}, "notes": ["The moments are spins alone, and a site's is that within a sphere whose radius is about 0.4 of its atom's shortest bond.", "A label such as Se1 counts that element's sites, in the structure's order.", "The polarisation is averaged over about 0.1 eV.", "Moments that are too large can reverse the polarisation's sign, as they do in iron.", "In our tests r²SCAN made most magnetic metals' net moments too large, a few by over half. A weak moment can be several times too large, and even a large one may not be real.", "Without a U, r²SCAN can turn an insulating sulfide or selenide with moments into a metal, as r²SCAN did GaV₄S₈ in our tests, though most such metals had no gap in HSE06 either."], "caution": "Some of these results are doubtful; see the notes after them.", "structure": {"cell": {"a": 15.132, "b": 3.314, "c": 7.069, "beta": 129.47}, "sites": [["Ni", "2a", 0, 0, 0], ["Fe", "4i", 0.2332, 0, 0.331], ["Se", "4i", 0.116, 0, 0.4644], ["Se", "4i", 0.3795, 0, 0.0024]], "relaxed_in": "r²SCAN", "starting_structure": "a calculated one from the Materials Cloud three-dimensional crystals database, as copied in the data set Massive Atomic Diversity"}, "values": {"magnetic_order": "ferrimagnetic", "kind_of_order_is_decided_in_this_method": false, "net_moment_μB_per_formula_unit": 4.61, "magnetisation_T": 0.39, "site_moments_μB": {"Ni": -0.88, "Fe": 2.78, "Se1": -0.04, "Se2": -0.05}, "spin_polarisation_at_fermi_level_percent": 31, "list_of_orders": [{"order": "spins opposed in none of the Fe–Fe pairs at 2.68 Å, all at 5.28 Å, none at 5.46 Å and all at 6.80 Å", "energy_meV_per_magnetic_atom": -0.7}, {"order": "parallel spins on Fe with Ni opposed", "energy_meV_per_magnetic_atom": 0}, {"order": "spins opposed in half of the Fe–Fe pairs at 2.68 Å, half at 5.28 Å, none at 5.46 Å and none at 6.80 Å", "energy_meV_per_magnetic_atom": 62}, {"order": "spins opposed in half of the Fe–Fe pairs at 2.68 Å, half at 5.28 Å, none at 5.46 Å and all at 6.80 Å (0.7 μB on Ni)", "energy_meV_per_magnetic_atom": 62}, {"order": "spins opposed in all of the Fe–Fe pairs at 2.68 Å, all at 5.28 Å, all at 5.46 Å and all at 6.80 Å (0.6 μB on Ni)", "energy_meV_per_magnetic_atom": 119}]}, "measured": ["Measured: ordered moment 1.9 μB (Cr3S4 type, powder, for Fe, 4.2 K, Fe in 2(c) sites, neutron diffraction)."], "ground_state": {"method": "r²SCAN", "program": "dft", "energy_above_hull_meV_per_atom": 82}, "notes_on_the_results": {"notes": ["By their coarse meshes of k-points, the list's energies can be several meV off.", "The crystal's relaxation moved far from the starting structure.", "The magnetic order is undecided, since the lowest states are too close to rank with confidence. One of them has opposed spins and no net moment, and the values are for another. Spins are parallel out to 2.68 Å, and opposed in all of the Fe–Ni pairs at 2.73 Å and in none of the Fe–Fe pairs at 3.31 Å.", "This is the lowest state found from 20 collinear starts. The list's distances and energies, per Ni or Fe atom, are from rougher runs with fewer k-points, on the structure relaxed from parallel spins. With the two compared states relaxed and with the full k-points, the best other state whose large spins aren't parallel lies 0.2 meV per Ni or Fe atom higher. The list leaves out further states, from +65 up."]}}